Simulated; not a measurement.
{"formula": "Cu2Nb8O21", "space_group": "C2/m", "property": "Raman spectrum", "method": {"name": "harmonic modes at Γ, from force constants, Born charges and Raman tensors by perturbation theory in r²SCAN, with Placzek's formula for a powder's areas at 532 nm and 300 K, off resonance", "program": "The DFT code, with our own scripts for the modes, their symmetries and their areas", "known_error": "In our tests on 40 insulators, half of 110 measured Raman lines were met within 1.4%, and nine in ten within 7%; the line of largest area was the one that is measured strongest in 8 of 10 crystals (whose spectra we took from memory), and no efficiency was set against a measured one."}, "notes": ["Strongest means of largest area. Widths aren't calculated, and a narrow line may stand taller.", "Only a few kinds of bond are examined in naming a mode's motion, so it may also stretch others.", "The remaining notes are on the crystal's structure and ground state.", "r²SCAN binds monovalent Cu in oxides too weakly against divalent Cu and the metal, by about 0.1 eV for each Cu atom in our test against measurement. So it makes Cu₂O unstable against CuO and Cu, though the real one is stable.", "r²SCAN puts Cu's and Ag's filled d levels too high, so such a compound's gap is typically 0.8 to 1.5 eV too narrow, and can close."], "caution": "Some of these results are doubtful; see the notes after them.", "structure": {"cell": {"a": 10.575, "b": 6.433, "c": 10.192, "beta": 100.25}, "sites": [["Cu", "4g", 0, 0.2497, 0], ["Nb", "4i", 0.0015, 0, 0.6857], ["Nb", "4i", 0.2445, 0, 0.9353], ["Nb", "4i", 0.3008, 0, 0.2725], ["Nb", "4i", 0.3797, 0, 0.666], ["O", "2c", 0, 0, 0.5], ["O", "4i", 0.0508, 0, 0.8899], ["O", "4i", 0.2028, 0, 0.7248], ["O", "4i", 0.3368, 0, 0.4898], ["O", "4i", 0.4119, 0, 0.8909], ["O", "8j", 0.046, 0.3144, 0.688], ["O", "8j", 0.1579, 0.1838, 0.3129], ["O", "8j", 0.2297, 0.3197, 0.8927]], "relaxed_in": "r²SCAN", "starting_structure": "a measured one from the Crystallography Open Database"}, "values": {"lines_allowed_by_symmetry": 45, "strongest_line_cm-1": 559, "strongest_line_percent_of_area": 22, "strongest_line_efficiency_1e-9_per_cm_per_sr": 8000, "total_efficiency_1e-9_per_cm_per_sr": 37000, "lines": [{"frequency_cm-1": 55, "symmetry": "Bg", "area_percent_of_strongest": 4, "kinetic_energy_and_motion": "Cu 95%"}, {"frequency_cm-1": 81, "symmetry": "Ag", "area_percent_of_strongest": 1, "kinetic_energy_and_motion": "Nb 80%, O 19%"}, {"frequency_cm-1": 84, "symmetry": "Bg", "area_percent_of_strongest": 3, "kinetic_energy_and_motion": "Nb 64%, O 20%, Cu 15%"}, {"frequency_cm-1": 86, "symmetry": "Bg", "area_percent_of_strongest": 8, "kinetic_energy_and_motion": "Cu 87%"}, {"frequency_cm-1": 141, "symmetry": "Bg", "area_percent_of_strongest": 1, "kinetic_energy_and_motion": "O 90%"}, {"frequency_cm-1": 143, "symmetry": "Ag", "area_percent_of_strongest": 4, "kinetic_energy_and_motion": "Nb 64%, Cu 27%"}, {"frequency_cm-1": 168, "symmetry": "Ag", "area_percent_of_strongest": "<1", "kinetic_energy_and_motion": "O 81%, Nb 18%"}, {"frequency_cm-1": 178, "symmetry": "Ag", "area_percent_of_strongest": 11, "kinetic_energy_and_motion": "Nb 60%, Cu 25%"}, {"frequency_cm-1": 186, "symmetry": "Bg", "area_percent_of_strongest": "<1", "kinetic_energy_and_motion": "O 88%"}, {"frequency_cm-1": 199, "symmetry": "Ag", "area_percent_of_strongest": 4, "kinetic_energy_and_motion": "Nb 51%, Cu 33%, O 15%"}, {"frequency_cm-1": 216, "symmetry": "Bg", "area_percent_of_strongest": "<1", "kinetic_energy_and_motion": "Nb 71%, O 29%"}, {"frequency_cm-1": 226, "symmetry": "Ag", "area_percent_of_strongest": "<1", "kinetic_energy_and_motion": "Nb 70%, O 20%"}, {"frequency_cm-1": 231, "symmetry": "Ag", "area_percent_of_strongest": 10, "kinetic_energy_and_motion": "Nb 72%, O 27%"}, {"frequency_cm-1": 237, "symmetry": "Bg", "area_percent_of_strongest": 3, "kinetic_energy_and_motion": "O 89%"}, {"frequency_cm-1": 259, "symmetry": "Ag", "area_percent_of_strongest": 6, "kinetic_energy_and_motion": "O 64%, Nb 36%"}, {"frequency_cm-1": 278, "symmetry": "Bg", "area_percent_of_strongest": 2, "kinetic_energy_and_motion": "Nb 68%, O 31%"}, {"frequency_cm-1": 282, "symmetry": "Bg", "area_percent_of_strongest": 14, "kinetic_energy_and_motion": "O 70%, Nb 29%"}, {"frequency_cm-1": 300, "symmetry": "Bg", "area_percent_of_strongest": "<1", "kinetic_energy_and_motion": "Nb 70%, O 30%"}, {"frequency_cm-1": 301, "symmetry": "Ag", "area_percent_of_strongest": 1, "kinetic_energy_and_motion": "Nb 87%"}, {"frequency_cm-1": 313, "symmetry": "Ag", "area_percent_of_strongest": 8, "kinetic_energy_and_motion": "Nb 73%, O 27%"}, {"frequency_cm-1": 332, "symmetry": "Bg", "area_percent_of_strongest": "<1", "kinetic_energy_and_motion": "O 87%"}, {"frequency_cm-1": 340, "symmetry": "Ag", "area_percent_of_strongest": "<1", "kinetic_energy_and_motion": "Nb 66%, O 33%"}, {"frequency_cm-1": 343, "symmetry": "Bg", "area_percent_of_strongest": 3, "kinetic_energy_and_motion": "O 89%"}, {"frequency_cm-1": 361, "symmetry": "Ag", "area_percent_of_strongest": 2, "kinetic_energy_and_motion": "O 82%, Nb 18%"}, {"frequency_cm-1": 380, "symmetry": "Bg", "area_percent_of_strongest": 4, "kinetic_energy_and_motion": "O 97%"}, {"frequency_cm-1": 389, "symmetry": "Bg", "area_percent_of_strongest": "<1", "kinetic_energy_and_motion": "O 95%; stretches Nb–O"}, {"frequency_cm-1": 403, "symmetry": "Ag", "area_percent_of_strongest": 1, "kinetic_energy_and_motion": "O 90%"}, {"frequency_cm-1": 410, "symmetry": "Ag", "area_percent_of_strongest": "<1", "kinetic_energy_and_motion": "O 88%; stretches Nb–O"}, {"frequency_cm-1": 435, "symmetry": "Ag", "area_percent_of_strongest": 9, "kinetic_energy_and_motion": "O 75%, Nb 24%; stretches Nb–O"}, {"frequency_cm-1": 436, "symmetry": "Bg", "area_percent_of_strongest": "<1", "kinetic_energy_and_motion": "O 93%; stretches Nb–O"}, {"frequency_cm-1": 454, "symmetry": "Bg", "area_percent_of_strongest": 1, "kinetic_energy_and_motion": "O 93%; stretches Nb–O"}, {"frequency_cm-1": 480, "symmetry": "Ag", "area_percent_of_strongest": 37, "kinetic_energy_and_motion": "O 91%"}, {"frequency_cm-1": 503, "symmetry": "Ag", "area_percent_of_strongest": 11, "kinetic_energy_and_motion": "O 92%; stretches Nb–O"}, {"frequency_cm-1": 529, "symmetry": "Bg", "area_percent_of_strongest": "<1", "kinetic_energy_and_motion": "O 93%; stretches Nb–O"}, {"frequency_cm-1": 532, "symmetry": "Ag", "area_percent_of_strongest": 10, "kinetic_energy_and_motion": "O 93%; stretches Nb–O"}, {"frequency_cm-1": 559, "symmetry": "Ag", "area_percent_of_strongest": 100, "kinetic_energy_and_motion": "O 94%; stretches Nb–O"}, {"frequency_cm-1": 588, "symmetry": "Ag", "area_percent_of_strongest": 13, "kinetic_energy_and_motion": "O 99%; stretches Nb–O"}, {"frequency_cm-1": 603, "symmetry": "Ag", "area_percent_of_strongest": 61, "kinetic_energy_and_motion": "O 98%; stretches Nb–O"}, {"frequency_cm-1": 639, "symmetry": "Bg", "area_percent_of_strongest": 3, "kinetic_energy_and_motion": "O 99%; stretches Nb–O"}, {"frequency_cm-1": 654, "symmetry": "Ag", "area_percent_of_strongest": 29, "kinetic_energy_and_motion": "O 92%; stretches Nb–O"}, {"frequency_cm-1": 662, "symmetry": "Bg", "area_percent_of_strongest": 2, "kinetic_energy_and_motion": "O 100%; stretches Nb–O"}, {"frequency_cm-1": 726, "symmetry": "Ag", "area_percent_of_strongest": 21, "kinetic_energy_and_motion": "O 96%; stretches Nb–O"}, {"frequency_cm-1": 787, "symmetry": "Ag", "area_percent_of_strongest": 47, "kinetic_energy_and_motion": "O 94%; stretches Nb–O"}, {"frequency_cm-1": 804, "symmetry": "Ag", "area_percent_of_strongest": 11, "kinetic_energy_and_motion": "O 96%; stretches Nb–O"}, {"frequency_cm-1": 898, "symmetry": "Ag", "area_percent_of_strongest": 3, "kinetic_energy_and_motion": "O 95%; stretches Nb–O"}], "optical_modes_by_where_symmetry_allows_them": {"Raman": "26Ag + 19Bg", "infrared": "18Au + 27Bu"}, "mean_electronic_permittivity": 7.41}, "ground_state": {"method": "r²SCAN", "program": "dft", "energy_above_hull_meV_per_atom": 12, "magnetic_order": "none"}, "notes_on_the_results": {"notes": ["In the vibration at 559 cm⁻¹, with the largest move of an atom taken as 0.1 Å, the first-order changes of length include −0.05 to +0.11 Å for Nb–O (1.77 to 2.11 Å long, and changing most at 2.05) and −0.05 Å for Cu–O (2.08 Å long).", "For the three strongest lines, the sites with at least 15% of the kinetic energy are: O6 (28%), O2 (23%), O7 (22%) and O5 (17%) in the Ag line at 559 cm⁻¹; O8 (52%) and O2 (23%) in the Ag line at 603 cm⁻¹; O8 (42%) and O6 (24%) in the Ag line at 787 cm⁻¹. An element's sites are numbered in the structure's order.", "With a least direct gap of only 1.06 eV in r²SCAN, the Raman strengths are rough, and in our test a gap of 1.2 eV gave ZnO the wrong strongest line. They grow fast as a gap narrows, so any error in the gap shows in them, and a laser of 2.33 eV that is near the real gap, or above it, gives other strengths, by resonance.", "A separate calculation of its harmonic spectrum, by frozen waves, found no imaginary mode at its own wavevectors."]}, "run_times": {"this_property": ["r²SCAN DFPT Γ-point phonons, permittivity and Born charges with their ground state (31 atoms, 64 k-points, further k-points of its own for the field's response): 3.6 min on 16 vCPUs (AMD EPYC).", "r²SCAN DFPT Raman tensors and χ⁽²⁾ with their ground state (31 atoms, 48 k-points, further k-points of its own for the field's response): 24 min on 16 vCPUs (Intel Xeon).", "Together these used 7.4 vCPU-hours."]}}